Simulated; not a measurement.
{"formula": "La2MgCoO6", "space_group": "R-3", "property": "magnetic ground state among collinear orders", "method": {"name": "r²SCAN+U (U = 2.3 eV on Co)", "program": "dft", "known_error": "On oxides and halides with a U in our tests, it told rightly whether a magnet has a net moment or is an antiferromagnet in 158 of 184, missed measured ordered moments by 0.3 μB on average, and gave an order to 10 of 11 that really have none. Its competing phases and elements may have used one too. Put on one zero, their energies agreed within 0.13 meV per atom in nine of ten, but about one magnetic run in fifty ended in another state."}, "notes": ["The moments are spins alone, and a site's is that within a sphere whose radius is about 0.4 of its atom's shortest bond.", "In our tests on oxides, the gap in r²SCAN with a U missed measured ones by 0.5 eV on average, and was about as often too wide as too narrow."], "caution": "Some of these results are doubtful; see the notes after them.", "values": {"magnetic_order": "antiferromagnetic", "kind_of_order_is_decided_in_this_method": true, "net_moment_μB_per_formula_unit": 0.0, "site_moments_μB": {"Co": [0.97, -0.97]}, "list_of_orders": [{"order": "the ground state's order (spins opposed in all of the Co–Co pairs at 5.42 Å)", "energy_meV_per_magnetic_atom": -0.8}, {"order": "spins opposed in 2/3 of the Co–Co pairs at 5.42 Å", "energy_meV_per_magnetic_atom": -0.6}, {"order": "spins opposed in 1/3 of the Co–Co pairs at 5.42 Å", "energy_meV_per_magnetic_atom": -0.4}, {"order": "parallel spins", "energy_meV_per_magnetic_atom": 0}]}, "structure": {"cell": {"a": 5.487, "c": 13.194}, "sites": [["La", "6c", 0, 0, 0.2507], ["Mg", "3a", 0, 0, 0], ["Co", "3b", 0, 0, 0.5], ["O", "18f", 0.015, 0.4545, 0.2476]], "relaxed_in": "r²SCAN+U (U = 2.3 eV on Co)", "starting_structure": "a calculated one from the Materials Project"}, "ground_state": {"method": "r²SCAN+U", "program": "dft", "energy_above_hull_meV_per_atom": 0}, "notes_on_the_results": {"notes": ["By their coarse meshes of k-points, the list's energies can be several meV off.", "The lowest orders that were compared lie within 1 meV per magnetic atom of each other, so in this method the crystal would order only below about 10 K, if at all, unless other pairs of spins couple more strongly.", "Spins are opposed in all of the Co–Co pairs at 5.42 Å and in none at 5.49 Å. The spins form alternating (001) layers, 4.4 Å apart.", "This is the lowest state found from nine collinear starts. The list's distances and energies, per Co, are from rougher runs with fewer k-points, on the structure relaxed from parallel spins. With the full k-points, and relaxed only where that promised a gain, this state lies 0.8 meV per Co below parallel spins. Relaxing this order promised next to no gain, so its structure is the one to which the parallel start relaxed. The list leaves out the state without moments, which lies at +643.", "The electrons with a U may settle in several states, and this is the lowest that a search found in this cell. A run that starts from free atoms' orbitals, with high parallel spins, ends instead in another insulating state with moments of 3.3 μB. Before DFT's relaxation, which may have begun from a structure that a learned potential had relaxed, that lies 138 meV per atom above the lowest state that a search of the orbitals finds."]}}